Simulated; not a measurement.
{"formula": "La4ZnGaN", "space_group": "Cmcm", "property": "Bader charges", "method": {"name": "r²SCAN, with Bader's analysis of the density", "program": "our DFT code", "known_error": "In our tests on over 100 crystals, our DFT code's and VASP's mean charges of an element differed by 0.01 e in the median, and by about 0.3 e at most, in perchlorates, where our DFT code's match a calculation with all the electrons."}, "notes": ["A Bader charge is not an oxidation state: in a salt it's usually smaller, and in an alloy it also counts how the atoms share the space.", "Our own script averages the atoms' charges, and gives any maximum of the density on a bond between two like atoms of a non-metal or metalloid to those atoms.", "Electrons between the atoms, as in an electride, count as an atom's unless the density has a maximum there."], "values": {"mean_charges_e": {"La": 1.3, "Zn": -1.57, "Ga": -1.79, "N": -1.82}, "mean_basin_volumes_Å3": {"La": 26.3, "Zn": 35.8, "Ga": 38.4, "N": 15.2}}, "structure": {"cell": {"a": 7.287, "b": 14.659, "c": 7.29}, "sites": [["La", "4c", 0, 0.073, 0.25], ["La", "4c", 0, 0.4257, 0.25], ["La", "8d", 0.25, 0.25, 0], ["Zn", "4c", 0, 0.8718, 0.25], ["Ga", "4c", 0, 0.63, 0.25], ["N", "4c", 0, 0.2503, 0.25]], "relaxed_in": "r²SCAN", "starting_structure": "a calculated one from the Alexandria database"}, "ground_state": {"method": "r²SCAN", "program": "our DFT code", "energy_above_hull_meV_per_atom": 53, "magnetic_order": "none"}, "run_times": {"this_property": ["Our DFT code, r²SCAN single point with Bader charges (14 atoms, 300 k-points): 32 s on 16 vCPUs (Intel Xeon)."]}}